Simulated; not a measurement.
{"material": "amorphous Al₄₉Si₃₂P₁₉ oxide", "family": "silicate glasses and oxynitrides", "design": {"base": "Al", "second": "P", "second_percent": 19, "third": "Si", "third_percent": 32, "fourth": null, "fourth_percent": 0, "nitrogen": 0}, "nominal_atomic_percent": {"Al": 17.19, "O": 64.91, "P": 6.67, "Si": 11.23}, "method": "One cell of this glass, which learned potentials quenched from the melt and DFT then relaxed. One cell's values scatter about the glass's. Springs kept the hot anions from pairing. So fast a quench leaves more disorder than a real glass has, and the composition may really crystallise or unmix. VASP then calculated the cells in r²SCAN+rVV10 at one k-point, without spin. A cell counts as relaxed if no force is over 0.15 eV/Å. A learned potential proposes how the ions follow a strain or a field, and directions in which it slides are pinned. That can leave one cell's modulus a fifth too high. The moduli are Voigt's averages, an upper bound. Neighbours are counted within 1.32 times the cation's usual distance to its three nearest anions, and their means are over the cations. The mean bond length averages each kind of bond's median. The formation energy is from the elements' crystals and molecules, whose runs had their own cutoff and k-meshes, with no correction. The electrons' responses are plain r²SCAN's. The spectrum is of independent electrons on a finer mesh, with the empty bands raised by HSE06's shift. Tauc's line is fitted where α is 30,000 to 200,000 per cm, and no gap is given where it ends well below the cells' lowest transitions. The index is at 633 nm, from ε∞ in a finite field, with that spectrum's dispersion.", "check_against_measurements": {"summary": "Against measurements on dense films and bulk glasses of oxides and oxynitrides, this method's mean error, and its root-mean-square error in a change, were: density 1% low and 5% (45 cases); Young's modulus 18% low and 21% (29 cases); index 1% high and 3% (34 cases); dielectric constant κ 3% low and 37% (76 cases); Tauc gap 13% low and 23% (31 cases, and 1 with no value). Over amorphous materials of all sorts, they were 1% high and 2% for 50 bond lengths, and 1% high and 13% for 53 coordination numbers. No formation energy or thermal conductivity was compared.", "properties": {"density": {"bar": "met", "least_change_taken_as_resolved": "12%"}, "Young's modulus": {"bar": "missed, with an error in a change of 21% (23% among films), against a bar of 11% and 64% for predicting no change", "least_change_taken_as_resolved": "26%"}, "refractive index": {"bar": "missed, with an error in a change of 4.1% among films, against a bar of 3.5% and 19% for predicting no change", "least_change_taken_as_resolved": "7%"}, "dielectric constant κ": {"bar": "missed, with an error in a change of 37% (45% among films), against a bar of 15% and 90% for predicting no change", "least_change_taken_as_resolved": "57%"}, "Tauc gap": {"bar": "missed, with an error in a change of 23%, against a bar of 9% and 39% for predicting no change", "least_change_taken_as_resolved": "26%"}, "mean bond length": {"bar": "missed, with an error in a change of 2.7% among films, against a bar of 2% and 22% for predicting no change", "least_change_taken_as_resolved": "4%"}, "mean coordination number": {"bar": "missed, with an error in a change of 13% (15% among films), against a bar of 10% and 69% for predicting no change", "least_change_taken_as_resolved": "17%"}}}, "atoms_in_the_cell": {"Al": 17, "O": 65, "P": 7, "Si": 11}, "density_g_per_cm3": 2.486, "youngs_modulus_gpa": 76.175, "mean_coordination": 4.143, "mean_bond_length_angstrom": 1.684, "formation_energy_ev_per_atom": -2.948, "bulk_modulus_gpa": 51.066, "shear_modulus_gpa": 30.436, "failures": [], "structure_from_the_learned_potential": {"cubic_cell_side_angstrom": 11.066, "positions_angstrom": {"Al": [[3.814, 6.96, 5.492], [3.812, 8.749, 2.774], [9.37, 6.0, 7.061], [7.976, 10.378, 10.125], [10.059, 1.677, 9.812], [1.757, 6.753, 10.351], [7.893, 1.884, 1.837], [3.636, 0.259, 8.05], [8.007, 1.535, 8.058], [4.544, 1.58, 4.17], [1.445, 10.198, 6.865], [0.97, 4.74, 8.312], [5.398, 4.129, 0.926], [6.638, 7.201, 6.538], [1.847, 2.262, 8.411], [0.13, 3.865, 10.896], [8.32, 4.335, 0.039]], "O": [[2.195, 8.905, 2.248], [2.388, 7.063, 8.731], [0.62, 2.598, 9.653], [4.549, 3.482, 10.634], [8.805, 9.888, 0.519], [5.09, 0.85, 7.175], [0.877, 3.186, 7.129], [9.818, 1.762, 7.951], [2.62, 4.101, 8.639], [9.653, 2.774, 5.583], [0.812, 3.404, 1.31], [2.27, 7.383, 6.186], [9.417, 9.591, 6.58], [6.781, 0.532, 1.56], [7.426, 3.071, 7.677], [10.988, 9.948, 1.693], [6.388, 9.887, 9.915], [3.619, 0.16, 4.552], [4.666, 1.39, 2.408], [3.814, 10.107, 9.243], [4.692, 8.192, 10.875], [2.012, 3.979, 3.539], [8.715, 6.698, 2.938], [9.037, 9.69, 8.942], [3.216, 9.962, 6.725], [5.622, 5.873, 0.445], [3.733, 5.723, 4.367], [8.238, 1.026, 9.727], [7.245, 7.549, 4.948], [0.547, 10.271, 5.392], [9.578, 6.495, 5.434], [7.453, 4.791, 9.705], [4.607, 10.912, 0.428], [6.155, 1.24, 4.918], [8.457, 2.409, 3.457], [5.245, 4.292, 8.237], [9.56, 3.138, 10.708], [9.945, 4.443, 7.712], [9.49, 7.461, 8.027], [10.614, 4.863, 3.099], [1.791, 0.584, 7.811], [4.46, 4.178, 2.347], [3.161, 6.275, 0.226], [0.553, 6.195, 7.397], [4.083, 3.105, 4.713], [3.892, 8.554, 4.535], [7.329, 8.523, 7.513], [5.123, 9.958, 2.595], [1.049, 8.176, 11.006], [7.162, 3.399, 1.101], [4.981, 7.062, 6.694], [10.686, 0.271, 10.692], [0.699, 5.308, 10.02], [9.507, 8.873, 4.156], [7.497, 0.369, 6.863], [9.529, 0.456, 4.598], [0.866, 8.754, 7.694], [11.006, 2.297, 3.587], [0.05, 7.248, 2.091], [9.427, 0.94, 1.63], [7.478, 5.689, 7.235], [5.698, 10.011, 5.752], [3.594, 1.962, 8.777], [9.52, 5.403, 0.787], [4.493, 7.309, 2.102]], "P": [[9.987, 10.784, 0.875], [1.543, 7.398, 7.5], [9.664, 1.955, 4.253], [5.3, 0.166, 1.77], [8.798, 8.786, 7.767], [6.14, 0.384, 6.176], [4.504, 6.883, 0.648]], "Si": [[4.08, 9.943, 5.362], [6.877, 4.472, 8.242], [9.993, 6.073, 2.19], [0.842, 8.54, 1.484], [3.619, 4.283, 3.715], [4.108, 3.528, 9.112], [4.878, 9.736, 10.33], [8.731, 7.399, 4.402], [0.628, 3.688, 2.854], [10.325, 3.025, 7.045], [10.066, 10.006, 5.14]]}}, "structure_relaxed_by_dft": {"cubic_cell_side_angstrom": 11.058, "positions_angstrom": {"Al": [[3.811, 6.954, 5.484], [3.817, 8.733, 2.78], [9.395, 6.009, 7.068], [7.973, 10.373, 10.12], [10.054, 1.681, 9.803], [1.748, 6.757, 10.34], [7.888, 1.881, 1.83], [3.627, 0.263, 8.048], [7.997, 1.527, 8.058], [4.547, 1.577, 4.171], [1.435, 10.196, 6.856], [0.943, 4.719, 8.312], [5.4, 4.124, 0.921], [6.638, 7.19, 6.53], [1.842, 2.265, 8.399], [0.102, 3.888, 10.898], [8.309, 4.334, 0.037]], "O": [[2.203, 8.901, 2.251], [2.376, 7.073, 8.721], [0.604, 2.632, 9.628], [4.558, 3.475, 10.617], [8.819, 9.875, 0.508], [5.096, 0.836, 7.19], [0.874, 3.173, 7.107], [9.808, 1.75, 7.943], [2.612, 4.106, 8.623], [9.631, 2.776, 5.575], [0.791, 3.383, 1.304], [2.266, 7.351, 6.185], [9.409, 9.562, 6.564], [6.773, 0.532, 1.563], [7.433, 3.069, 7.669], [10.987, 9.95, 1.698], [6.389, 9.872, 9.908], [3.621, 0.161, 4.563], [4.653, 1.375, 2.411], [3.806, 10.101, 9.239], [4.688, 8.182, 10.867], [2.024, 3.927, 3.535], [8.715, 6.682, 2.934], [9.023, 9.713, 8.915], [3.207, 9.95, 6.728], [5.609, 5.867, 0.433], [3.703, 5.722, 4.355], [8.231, 1.031, 9.729], [7.237, 7.546, 4.94], [0.539, 10.273, 5.384], [9.584, 6.52, 5.44], [7.453, 4.802, 9.692], [4.611, 10.895, 0.433], [6.148, 1.227, 4.924], [8.442, 2.413, 3.448], [5.247, 4.293, 8.218], [9.539, 3.135, 10.694], [9.949, 4.438, 7.717], [9.477, 7.463, 8.049], [10.627, 4.858, 3.113], [1.784, 0.586, 7.805], [4.461, 4.182, 2.341], [3.152, 6.279, 0.22], [0.534, 6.191, 7.4], [4.116, 3.112, 4.717], [3.889, 8.543, 4.538], [7.324, 8.513, 7.502], [5.124, 9.943, 2.596], [1.051, 8.188, 10.994], [7.152, 3.395, 1.096], [4.979, 7.041, 6.686], [10.69, 0.293, 10.697], [0.698, 5.315, 10.017], [9.489, 8.879, 4.13], [7.495, 0.363, 6.859], [9.505, 0.465, 4.604], [0.854, 8.74, 7.662], [10.989, 2.286, 3.595], [0.063, 7.239, 2.088], [9.416, 0.93, 1.641], [7.49, 5.691, 7.224], [5.694, 9.995, 5.759], [3.589, 1.966, 8.761], [9.538, 5.376, 0.791], [4.492, 7.301, 2.094]], "P": [[9.987, 10.781, 0.878], [1.532, 7.387, 7.489], [9.641, 1.957, 4.249], [5.298, 0.158, 1.774], [8.789, 8.783, 7.762], [6.136, 0.376, 6.182], [4.496, 6.876, 0.643]], "Si": [[4.075, 9.929, 5.368], [6.882, 4.478, 8.226], [10.002, 6.061, 2.198], [0.846, 8.541, 1.486], [3.623, 4.274, 3.712], [4.103, 3.535, 9.096], [4.876, 9.723, 10.319], [8.726, 7.403, 4.391], [0.63, 3.661, 2.856], [10.31, 3.016, 7.034], [10.047, 10.005, 5.126]]}}, "run_times": ["melt and quench on the learned potential PET-MAD-S 1.6 (with VASP's single points, to correct its pressure), 6 runs (100 to 102 atoms): 4,666 to 7,770 s each on 4 vCPUs (AMD EPYC).", "r²SCAN+rVV10 relaxation in VASP, 6 runs (100 to 102 atoms): 278 to 462 s each on 16 vCPUs (AMD EPYC, Intel Xeon).", "r²SCAN response to a field in VASP, 4 runs (100 to 102 atoms): 704 to 1,426 s each on 16 vCPUs (AMD EPYC, Intel Xeon).", "r²SCAN response to a field in VASP (again, by damped steps, as the Born charges had missed their sum rule), 3 runs (100 atoms): 2,032 to 2,196 s each on 16 vCPUs (AMD EPYC).", "r²SCAN+rVV10 force constants in VASP, 4 runs (100 to 102 atoms): 423 to 624 s each on 16 vCPUs (AMD EPYC, Intel Xeon).", "r²SCAN+rVV10 elastic constants in VASP, 6 runs (100 to 102 atoms): 629 to 1,201 s each on 16 vCPUs (AMD EPYC, Intel Xeon).", "HSE06 levels in VASP, 4 runs (100 to 102 atoms): 85 to 189 s each on 16 vCPUs (AMD EPYC).", "r²SCAN optical spectrum in VASP, 4 runs (100 to 102 atoms): 405 to 799 s each on 16 vCPUs (AMD EPYC, Intel Xeon)."]}